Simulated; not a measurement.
{"formula": "PdPt5As", "space_group": "P4/mmm", "property": "optical response and colour of a metal", "method": {"name": "r²SCAN", "program": "dft", "known_error": "In our tests on 21 metals, its reflectance near 633 nm missed the measured one by 4 percentage points in the median, but by 19 to 28 in copper, TiN and AuAl₂, and in an earlier test by 38 in VN."}, "notes": ["The spectrum is that of independent particles, without local fields or spin–orbit coupling. The free electrons' damping isn't calculated, but taken as 0.1 eV. The transitions between bands are smeared by 0.1 eV, and their lifetimes, which would smooth peaks and dips, are left out.", "A reflectance is a flat surface's at normal incidence, and the colour is that of its mirror reflection in daylight. They and ε are means over polarisations. The film is free-standing and has that mean ε, and the sunlight is AM1.5G. The sphere is far smaller than the wavelength, and a value for a range is a mean over photon energy.", "The lowest plasmon is taken as the first energy at which ε₁ rises through zero with an ε₂ under 2, or under 5 if that zero is sharp."], "structure": {"cell": {"a": 3.912, "c": 7.284}, "sites": [["Pd", "1a", 0, 0, 0], ["Pt", "1c", 0.5, 0.5, 0], ["Pt", "4i", 0, 0.5, 0.2815], ["As", "1b", 0, 0, 0.5]], "relaxed_in": "r²SCAN", "starting_structure": "a calculated one from the Alexandria database"}, "values": {"unscreened_plasma_energy_of_free_electrons_eV": 5.78, "least_unscreened_plasma_energy_over_polarisations_eV": 5.65, "polarisation_of_plasmon_and_onset": "none, as they are those of the mean ε", "lowest_plasmon_eV": null, "interband_onset_eV": null, "reflectance_percent": {"450 nm": 57, "550 nm": 62, "633 nm": 62, "650 nm": 63}, "permittivity_at_633_nm": {"ε1": -7.6, "ε2": 21}, "interband_ε2": {"0.5 eV": 101, "0.75 eV": 48, "1 eV": 35, "1.25 eV": 34, "1.5 eV": 27, "2 eV": 21, "3 eV": 13, "5 eV": 6.1}, "plasmonic_quality_−ε1/ε2_at_633_nm": 0.35, "colour_CIELAB": {"L*": 83, "a*": -1, "b*": 4, "C*": 4}, "sunlight_absorbed_by_an_opaque_piece_percent": 32, "daylight_through_a_10_nm_film_percent": 21, "width_of_hyperbolic_range_eV": 0.0, "absorption_of_a_small_sphere_in_water_um2_per_um3": {"400 to 700 nm": 15, "700 to 1350 nm": 4.0}, "mean_interband_ε2_from_800_to_2500_nm": 43}, "ground_state": {"method": "r²SCAN", "program": "dft", "energy_above_hull_meV_per_atom": 53, "magnetic_order": "none"}, "notes_on_the_results": {"notes": ["The free electrons' plasma energy is 5.78 eV (5.9 across c and 5.6 along c). The mean ε₁ first rises through zero at 5.81 eV, but with an ε₂ of 5.2 that is too damped to count as a plasmon. The mean ε has no plasmon up to 24 eV.", "The mean ε₂ of the transitions between bands is already over 1 at 0.3 eV, the lowest energy that is looked at, so no onset is given.", "At 633 nm, depending on the polarisation, it reflects 64% across c and 59% along c, a contrast of 5 points.", "The absorption of a small sphere of it in water has no strong, clear peak between 0.5 and 5 eV, but rises to 80 μm² per μm³ by 5 eV. The sphere's plasmon needs ε₁ near −3.5 and a small ε₂.", "From 5.69 eV to 5.92 eV, ε₁ is negative for one polarisation and positive for another, and that is the widest of several such stretches. But to count as hyperbolic it has to be larger in size than ε₂ in both, and no such range is 0.05 eV wide. Within that stretch it comes nearest at 5.78 eV, where ε is −0.24 + 5.1i across c and 0.25 + 5.3i along c."]}, "run_times": {"this_property": ["r²SCAN single point with independent-particle optics (7 atoms, 512 k-points, 127 bands, k·p interpolation between the k-points): 84 s on 4 vCPUs (AMD EPYC)."]}}